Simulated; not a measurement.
{"material": "amorphous SiO₂/largely crystalline HfO₂ with an oxide layer of 50% In and 50% Sn", "family": "dipole layers between amorphous silica and largely crystalline hafnia", "design": {"dopant": "Sn", "codopant": "In", "share": 50}, "added_cations_1e14_per_cm2": {"In": 3.63, "Sn": 3.63}, "method": "Learned potentials made this structure. NEP89 quenched the two films, and PET-MAD relaxed them, and then, with every mass set to 25 u, melted the middle of the stack at 5000 K, held it at 3200 K for 4.5 ps, cooled it to 1400 K in 9 ps and then to 100 K, and relaxed it. r²SCAN at 500 eV (PAW, Γ point, dipole correction) then relaxed it for up to 12 steps, towards 0.12 eV/Å. Atoms tagged 0 stayed where the potentials put them, and those tagged 2 moved as one body. The undoped stacks' and crystalline oxides' values were calculated beforehand in the DFT code, with the same PAW files. A threshold shift is the vacuum step of a blank, which is the same stack with a layer of HfO₂, less this stack's.", "check_against_measurements": "This method missed its check: for six elements, differences between mean shifts were 0.32 V off, where 0.25 was allowed and predicting no change gives 0.44. That supports a large change's direction, and not its size. The other quantities are unchecked. No measured shift was compared for In. No measured shift was compared for Sn.", "limits": "There is no silicon channel, gate metal or fixed charge, and the layer was put at the interface by hand. The potentials have no explicit long-range electrostatics. PET-MAD's energies favour large dipoles more than r²SCAN's do, so it probably exaggerates differences between layers. The slab's free faces can set its gap. The melt's height is fixed by an assumed volume for each oxide, which the added thickness mostly repeats.", "note": "This is one small glass. Its step scatters from glass to glass by 0.6 to 1.2 V, depending on the layer, so only the mean of many is a prediction. A state's shares are as the DFT code divides it among the atoms, and another division would give other shares.", "zero_of_the_shifts": "The blank only adds HfO₂ to HfO₂, which should shift nothing, yet its vacuum step lies 0.26 ± 0.05 V from that of the stack with no layer, for an unknown cause. So the zero of these shifts is unsure by about that much, and those from the blank were mostly more negative than the measured ones. This layer's mean shift is negative from the blank and positive from the stack with no layer, so the calculation doesn't show which way it moves a threshold.", "threshold_shift_of_all_cells_V": {"mean": -0.106, "standard_error": 0.069, "cells": 125, "mean_from_the_stack_with_no_layer": 0.149}, "r2SCAN": {"vacuum_step_hafnia_less_silica_eV": -1.762, "slab_gap_eV": 2.838, "highest_filled_state_shares": {"Si": 0.04, "O": 0.95, "Hf": 0.0, "In": 0.0, "Sn": 0.0}, "lowest_empty_state_shares": {"Si": 0.02, "O": 0.58, "Hf": 0.05, "In": 0.19, "Sn": 0.17}, "threshold_shift_V": 0.8, "largest_force_left_eV_per_angstrom": 0.382, "dopants": {"In": {"effective_coordination_number": 4.5, "oxygen_bond_angstrom": 2.089, "share_of_its_oxygens_on_Si": 0.11, "share_of_its_oxygens_on_Hf": 0.89}, "Sn": {"effective_coordination_number": 4.63, "oxygen_bond_angstrom": 2.004, "share_of_its_oxygens_on_Si": 0.47, "share_of_its_oxygens_on_Hf": 0.47}}, "Si_O_Si_bridges": 43, "oxygens_on_one_Si": 11, "O_O_bonds": 0}, "structure_from_the_learned_potentials": {"cell_angstrom": [10.5, 10.5, 29.0], "elements": "Si O Si O O Si Si O Si O O O O Si O Si O O O O Si O Si O O Si Si Si O O O O Si O O Si O O O Si O O O Si O Si O O O O O O O Si Si O O O O O O O Si Si Si O Si O O Si O O Hf Hf Hf Hf Hf O O O Hf Hf O Hf Hf O O O O O O Hf O O O O O O Hf Hf O Hf O O O O O O Hf O O O Hf O Hf O Hf Hf O O O O O Hf O Hf O O O O O Hf Hf O Hf Hf O O O O O O O O O O O O In O O O O Sn Sn O O O O In In Sn O In Sn O", "tags": "1111001010010000000001011110000101010010101000101011001100011111111100112221222221112211211212121111121211121212221211212212121212211221211121221111111111111111111111", "positions_angstrom": [[7.044, 4.766, 9.139], [2.053, 5.889, 13.043], [8.615, 0.563, 12.001], [10.057, 1.276, 11.982], [0.617, 8.298, 5.806], [5.634, 7.336, 8.486], [5.181, 3.779, 11.311], [6.863, 6.361, 8.936], [8.914, 5.853, 11.185], [8.092, 10.269, 7.882], [0.619, 5.64, 5.942], [5.21, 8.024, 9.863], [3.835, 1.949, 5.316], [0.667, 4.243, 6.772], [4.625, 6.351, 7.66], [8.202, 0.136, 6.288], [4.425, 3.103, 7.557], [7.179, 9.641, 5.476], [0.771, 4.534, 8.37], [8.822, 2.155, 8.516], [4.677, 1.736, 8.396], [5.753, 4.023, 9.806], [8.435, 2.931, 7.15], [2.834, 8.855, 9.308], [6.333, 4.039, 12.414], [2.898, 6.056, 11.686], [3.594, 1.193, 11.067], [1.352, 7.004, 6.402], [7.817, 1.752, 6.165], [5.42, 7.312, 5.314], [9.778, 3.491, 6.45], [10.127, 6.282, 10.17], [3.579, 0.453, 5.959], [4.727, 2.261, 11.718], [2.006, 3.444, 6.339], [3.911, 8.683, 10.522], [9.753, 10.49, 5.807], [1.272, 7.04, 8.035], [3.423, 7.625, 11.656], [5.799, 8.831, 5.88], [4.224, 10.157, 11.154], [2.869, 7.014, 5.853], [1.906, 0.566, 10.264], [7.788, 0.97, 8.931], [6.238, 1.427, 8.72], [0.658, 9.84, 6.304], [8.175, 4.712, 10.296], [2.009, 0.063, 5.749], [8.049, 7.181, 11.682], [0.725, 9.852, 7.913], [7.922, 0.614, 10.532], [4.541, 9.931, 14.866], [3.978, 0.544, 7.537], [3.627, 3.347, 6.161], [8.186, 8.167, 12.998], [0.5, 9.098, 10.582], [5.976, 8.555, 7.474], [4.214, 4.76, 5.562], [7.401, 4.099, 7.672], [9.229, 0.99, 19.56], [6.856, 8.657, 13.79], [3.726, 1.947, 9.638], [8.925, 5.683, 14.142], [0.912, 5.936, 9.225], [8.27, 1.701, 14.783], [4.065, 4.92, 11.642], [1.447, 9.702, 9.382], [1.652, 9.9, 13.824], [4.566, 9.791, 5.398], [4.319, 6.324, 6.058], [9.276, 5.152, 12.628], [2.12, 5.825, 10.28], [6.815, 4.37, 22.154], [9.403, 2.616, 23.252], [4.152, 9.619, 23.245], [2.549, 4.365, 18.28], [9.405, 9.616, 23.25], [8.256, 0.87, 23.678], [5.406, 6.117, 21.669], [2.684, 6.118, 21.865], [1.569, 4.37, 22.156], [2.519, 7.751, 18.288], [3.95, 0.817, 19.769], [10.4, 2.641, 19.566], [9.402, 6.115, 23.252], [5.446, 4.372, 23.629], [6.531, 7.891, 19.851], [1.098, 2.609, 17.913], [0.196, 7.871, 23.618], [8.938, 6.09, 18.057], [3.962, 4.435, 19.793], [1.569, 7.87, 22.149], [2.302, 7.614, 16.104], [8.254, 4.37, 23.68], [1.257, 0.85, 19.886], [0.195, 4.365, 23.626], [1.294, 7.931, 19.971], [2.243, 0.804, 16.067], [7.854, 7.774, 18.364], [5.837, 3.812, 14.255], [3.624, 2.618, 17.957], [6.818, 7.864, 22.15], [4.6, 5.357, 14.954], [2.682, 2.621, 21.869], [7.816, 1.213, 13.28], [7.367, 2.96, 15.165], [6.968, 8.05, 16.456], [0.157, 2.612, 21.67], [2.559, 0.916, 18.22], [7.936, 6.115, 21.858], [6.096, 10.112, 17.695], [5.403, 2.627, 21.669], [6.819, 0.869, 22.151], [2.682, 9.62, 21.857], [10.311, 9.629, 19.513], [5.445, 0.871, 23.617], [7.785, 4.371, 18.473], [5.037, 9.664, 19.472], [8.256, 7.862, 23.678], [1.304, 4.278, 19.98], [7.931, 2.621, 21.864], [3.005, 7.873, 23.676], [6.644, 2.678, 18.146], [4.152, 2.621, 23.255], [4.02, 7.815, 19.726], [1.566, 0.869, 22.151], [3.744, 6.073, 17.858], [3.005, 0.868, 23.676], [9.864, 1.945, 15.017], [0.154, 9.62, 21.665], [5.446, 7.87, 23.622], [7.632, 0.879, 18.231], [5.085, 6.066, 19.536], [3.005, 4.372, 23.686], [4.154, 6.12, 23.254], [10.387, 6.11, 19.601], [5.405, 9.615, 21.662], [4.444, 2.484, 14.565], [0.96, 9.483, 17.825], [6.42, 5.889, 17.903], [0.161, 6.114, 21.672], [1.221, 6.064, 18.156], [0.196, 0.864, 23.624], [7.928, 9.616, 21.868], [7.339, 5.485, 14.581], [8.956, 9.522, 12.483], [7.796, 0.53, 15.87], [9.142, 7.328, 14.06], [1.383, 9.396, 15.773], [8.734, 9.556, 18.093], [9.901, 5.009, 15.23], [3.5, 9.575, 18.008], [1.896, 4.25, 16.154], [6.351, 9.687, 15.509], [0.066, 3.39, 16.2], [2.606, 1.268, 12.466], [9.25, 4.327, 19.886], [9.296, 7.855, 19.85], [9.152, 3.001, 17.654], [2.498, 5.856, 15.002], [5.995, 6.407, 15.904], [3.324, 0.911, 14.37], [6.575, 4.528, 20.064], [5.068, 2.611, 19.574], [0.977, 10.45, 12.021], [6.593, 0.663, 19.968]]}, "structure_after_r2SCAN": {"cell_angstrom": [10.5, 10.5, 29.0], "elements": "Si O Si O O Si Si O Si O O O O Si O Si O O O O Si O Si O O Si Si Si O O O O Si O O Si O O O Si O O O Si O Si O O O O O O O Si Si O O O O O O O Si Si Si O Si O O Si O O Hf Hf Hf Hf Hf O O O Hf Hf O Hf Hf O O O O O O Hf O O O O O O Hf Hf O Hf O O O O O O Hf O O O Hf O Hf O Hf Hf O O O O O Hf O Hf O O O O O Hf Hf O Hf Hf O O O O O O O O O O O O In O O O O Sn Sn O O O O In In Sn O In Sn O", "tags": "1111001010010000000001011110000101010010101000101011001100011111111100112221222221112211211212121111121211121212221211212212121212211221211121221111111111111111111111", "positions_angstrom": [[7.009, 4.759, 9.118], [2.011, 5.829, 12.784], [8.636, 0.411, 11.9], [10.061, 1.146, 11.855], [0.617, 8.298, 5.806], [5.634, 7.336, 8.486], [5.078, 3.888, 11.261], [6.863, 6.361, 8.936], [8.98, 5.713, 11.136], [8.092, 10.269, 7.882], [0.619, 5.64, 5.942], [5.226, 8.049, 9.865], [3.835, 1.949, 5.316], [0.667, 4.243, 6.772], [4.625, 6.351, 7.66], [8.202, 0.136, 6.288], [4.425, 3.103, 7.557], [7.179, 9.641, 5.476], [0.771, 4.534, 8.37], [8.822, 2.155, 8.516], [4.677, 1.736, 8.396], [5.695, 4.025, 9.758], [8.435, 2.931, 7.15], [2.925, 8.986, 9.232], [6.365, 3.732, 12.253], [2.971, 6.192, 11.552], [3.395, 1.222, 11.063], [1.352, 7.004, 6.402], [7.817, 1.752, 6.165], [5.42, 7.312, 5.314], [9.778, 3.491, 6.45], [10.253, 6.158, 10.233], [3.579, 0.453, 5.959], [4.146, 2.609, 11.774], [2.006, 3.444, 6.339], [3.958, 8.806, 10.484], [9.753, 10.49, 5.807], [1.272, 7.04, 8.035], [3.342, 7.791, 11.593], [5.799, 8.831, 5.88], [4.269, 10.279, 11.13], [2.869, 7.014, 5.853], [1.866, 0.569, 10.328], [7.788, 0.97, 8.931], [6.238, 1.427, 8.72], [0.658, 9.84, 6.304], [8.19, 4.649, 10.211], [2.009, 0.063, 5.749], [8.136, 7.054, 11.594], [0.725, 9.852, 7.913], [7.898, 0.479, 10.476], [4.526, 9.48, 14.641], [3.978, 0.544, 7.537], [3.627, 3.347, 6.161], [8.282, 8.014, 12.902], [0.525, 9.014, 10.43], [5.976, 8.555, 7.474], [4.214, 4.76, 5.562], [7.401, 4.099, 7.672], [9.346, 0.582, 19.235], [6.932, 8.561, 13.577], [3.718, 1.894, 9.621], [8.884, 5.483, 14.084], [0.987, 5.917, 9.208], [8.371, 1.432, 14.614], [4.339, 5.304, 11.602], [1.487, 9.717, 9.334], [1.44, 9.174, 13.515], [4.566, 9.791, 5.398], [4.319, 6.324, 6.058], [9.241, 4.965, 12.57], [2.301, 5.835, 10.124], [6.932, 3.97, 21.779], [9.52, 2.216, 22.877], [4.269, 9.219, 22.87], [2.661, 3.944, 17.88], [9.522, 9.216, 22.875], [8.373, 0.47, 23.303], [5.523, 5.717, 21.294], [2.801, 5.718, 21.49], [1.686, 3.97, 21.781], [2.64, 7.388, 17.918], [4.057, 0.442, 19.428], [10.518, 2.246, 19.212], [9.519, 5.715, 22.876], [5.563, 3.972, 23.254], [6.656, 7.503, 19.473], [1.224, 2.269, 17.558], [0.313, 7.471, 23.243], [9.104, 5.68, 17.687], [4.075, 4.088, 19.352], [1.686, 7.47, 21.773], [2.385, 7.274, 15.804], [8.371, 3.97, 23.305], [1.365, 0.465, 19.532], [0.312, 3.965, 23.251], [1.396, 7.531, 19.596], [2.288, 0.438, 15.757], [7.974, 7.335, 17.977], [6.038, 3.518, 14.12], [3.748, 2.204, 17.576], [6.935, 7.464, 21.775], [4.56, 4.886, 14.644], [2.799, 2.221, 21.493], [7.789, 1.039, 13.139], [7.678, 2.807, 15.042], [6.784, 7.703, 16.243], [0.274, 2.212, 21.295], [2.659, 0.518, 17.889], [8.053, 5.715, 21.483], [6.128, 9.894, 17.357], [5.52, 2.227, 21.294], [6.936, 0.469, 21.775], [2.798, 9.22, 21.482], [10.38, 9.227, 19.16], [5.562, 0.471, 23.242], [7.918, 3.972, 18.108], [5.148, 9.292, 19.125], [8.373, 7.462, 23.303], [1.437, 3.862, 19.604], [8.048, 2.221, 21.488], [3.122, 7.473, 23.3], [6.756, 2.296, 17.825], [4.269, 2.221, 22.88], [4.131, 7.411, 19.357], [1.683, 0.469, 21.776], [3.969, 5.752, 17.371], [3.122, 0.468, 23.301], [9.994, 1.546, 14.753], [0.271, 9.22, 21.29], [5.563, 7.47, 23.246], [7.768, 0.524, 17.9], [5.236, 5.697, 19.192], [3.122, 3.972, 23.31], [4.271, 5.72, 22.879], [10.523, 5.713, 19.226], [5.522, 9.215, 21.287], [5.0, 1.888, 14.544], [1.056, 9.109, 17.501], [6.584, 5.498, 17.598], [0.278, 5.714, 21.296], [1.401, 5.652, 17.798], [0.313, 0.464, 23.249], [8.045, 9.216, 21.493], [7.3, 5.289, 14.52], [9.074, 9.381, 12.402], [7.853, 0.245, 15.638], [9.14, 7.135, 14.018], [1.35, 9.022, 15.455], [8.803, 9.148, 17.724], [9.936, 4.754, 15.087], [3.608, 9.2, 17.674], [1.992, 3.839, 15.755], [6.353, 9.408, 15.305], [0.139, 3.049, 15.867], [2.527, 0.979, 12.594], [9.372, 3.932, 19.528], [9.402, 7.442, 19.478], [9.274, 2.546, 17.348], [2.481, 5.528, 14.689], [5.638, 6.099, 15.818], [3.567, 0.639, 14.267], [6.698, 4.132, 19.703], [5.175, 2.232, 19.209], [0.873, 10.208, 12.006], [6.71, 0.265, 19.632]]}, "run_times": ["melt and quench of 2 cells with the learned potential PET-MAD, 64 runs (166 atoms): 2,500 to 6,075 s each on 4 vCPUs (AMD EPYC, Intel Xeon).", "r²SCAN relaxation, 127 runs (166 atoms): 131 to 1,155 s each on 16 vCPUs (AMD EPYC, Intel Xeon).", "HSE06 single point, 4 runs (166 atoms): 437 to 1,219 s each on 16 vCPUs (AMD EPYC, Intel Xeon)."]}